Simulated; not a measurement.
{"formula": "Hg3O2Cl2", "space_group": "P2_1/c", "property": "Seebeck coefficient against doping and temperature", "of": {"carriers": "holes"}, "method": {"name": "Boltzmann equation at a constant relaxation time, on HSE06's bands with spin–orbit coupling, as our own script fitted them to its levels and r²SCAN's", "program": "The DFT code and BoltzTraP2 26.3.1", "known_error": "In our tests on 16 doped crystals with gaps under 1 eV in r²SCAN, it missed 66 measured coefficients by 20 μV/K in the median, and nine in ten by under 70."}, "notes": ["BoltzTraP2 interpolated the bands from 207 k-points that symmetry leaves distinct, and misses further points near the edges by about 1 meV.", "Each mass is that of one parabolic band with as many holes and the same conductivity or Seebeck coefficient.", "The values without an axis are for grains of all orientations side by side. In so low a symmetry the axes are the conductivity's principal ones, which are found anew at each doping and temperature.", "While one sign of carrier conducts, the coefficient depends on how the relaxation time changes with energy, and not on its length. The second set of values has scattering in proportion to the density of states, which in doped crystals missed measurements by more, nearly always falling short, and sometimes had the wrong sign.", "Doping only moves the Fermi level in the static crystal's bands, which is crude at 10²¹ per cm³. Phonon drag and polarons are left out, and whether the crystal can be so doped or so heated isn't calculated."], "caution": "Some of these results are doubtful; see the notes after them.", "values": {"net_doping_per_cm3": [1e+18, 1e+19, 1e+20, 1e+21], "seebeck_coefficient_microvolt_per_K": {"300 K": [664, 466, 276, 116], "600 K": [760, 562, 365, 176], "900 K": [776, 602, 404, 208]}, "seebeck_coefficient_with_scattering_by_density_of_states_microvolt_per_K": {"300 K": [559, 363, 182, 64], "600 K": [684, 486, 292, 123], "900 K": [-67, 532, 351, 165]}, "seebeck_coefficient_by_axis_microvolt_per_K": {"best conducting": {"300 K": [652, 455, 296, 121], "600 K": [766, 568, 370, 176], "900 K": [785, 602, 404, 206]}, "second": {"300 K": [686, 488, 265, 112], "600 K": [757, 559, 362, 177], "900 K": [779, 601, 404, 209]}, "third": {"300 K": [639, 442, 253, 106], "600 K": [749, 551, 355, 174], "900 K": [741, 602, 405, 213]}}, "conductivity_over_relaxation_time_1e18_per_ohm_m_s": {"300 K": [0.013, 0.13, 1.3, 12], "600 K": [0.011, 0.11, 1.1, 10], "900 K": [0.0094, 0.092, 0.92, 8.6]}, "conductivity_over_relaxation_time_by_axis_1e18_per_ohm_m_s": {"best conducting": {"300 K": [0.017, 0.17, 1.7, 17], "600 K": [0.015, 0.15, 1.5, 14], "900 K": [0.013, 0.13, 1.3, 12]}, "second": {"300 K": [0.016, 0.16, 1.6, 13], "600 K": [0.013, 0.13, 1.3, 12], "900 K": [0.011, 0.11, 1.1, 9.8]}, "third": {"300 K": [0.0074, 0.074, 0.7, 5.3], "600 K": [0.0053, 0.053, 0.52, 4.6], "900 K": [0.0044, 0.043, 0.42, 3.9]}}, "undoped_seebeck_coefficient_microvolt_per_K": {"900 K": -598}, "undoped_seebeck_coefficient_with_scattering_by_density_of_states_microvolt_per_K": {"900 K": -698}, "undoped_seebeck_coefficient_by_axis_microvolt_per_K": {"best conducting": {"900 K": -677}, "second": {"900 K": -573}, "third": {"900 K": -527}}, "undoped_conductivity_over_relaxation_time_1e18_per_ohm_m_s": {"900 K": 0.0039}, "undoped_conductivity_over_relaxation_time_by_axis_1e18_per_ohm_m_s": {"best conducting": {"900 K": 0.0043}, "second": {"900 K": 0.0039}, "third": {"900 K": 0.0035}}, "undoped_carriers_of_each_sign_per_cm3": {"900 K": 3.5e+16}, "fermi_level_below_the_valence_band_top_eV": {"300 K": [-0.12, -0.06, 0.0, 0.09], "600 K": [-0.32, -0.2, -0.08, 0.06], "900 K": [-0.54, -0.36, -0.18, 0.01]}, "conductivity_mass_in_electron_masses": {"300 K": [2.1, 2.1, 2.1, 2.4], "600 K": [2.5, 2.5, 2.5, 2.8], "900 K": [3.1, 3.1, 3.1, 3.3]}, "seebeck_mass_in_electron_masses": {"300 K": [3.7, 3.8, 3.9, 4.3], "600 K": [3.9, 3.9, 3.9, 3.9], "900 K": [3.6, 3.6, 3.6, 3.4]}, "highest_power_factor_over_relaxation_time_1e10_W_per_m_K2_s": {"300 K": 16, "600 K": 32, "900 K": 37}, "doping_at_that_power_factor_per_cm3": {"300 K": 7e+20, "600 K": 1e+21, "900 K": 1e+21}, "seebeck_coefficient_at_that_power_factor_microvolt_per_K": {"300 K": 136, "600 K": 176, "900 K": 208}, "gap_of_these_bands_eV": 1.29}, "structure": {"cell": {"a": 6.314, "b": 6.947, "c": 6.903, "beta": 113.52}, "sites": [["Hg", "2a", 0, 0, 0], ["Hg", "4e", 0.4188, 0.1388, 0.7643], ["O", "4e", 0.3283, 0.1039, 0.0625], ["Cl", "4e", 0.2161, 0.6234, 0.9523]], "relaxed_in": "r²SCAN", "starting_structure": "a calculated one from the Materials Project"}, "ground_state": {"method": "r²SCAN", "program": "dft", "energy_above_hull_meV_per_atom": 9, "magnetic_order": "none"}, "notes_on_the_results": {"notes": ["The bands are r²SCAN's, corrected by a fit to HSE06's own levels at 39 k-points. Near the edges the fit misses a point that is left out of it by about 4 meV, on average.", "The bands have a gap of 1.29 eV, against a gap of 0.52 eV in r²SCAN with spin–orbit coupling.", "Within 0.3 eV of their top, the valence bands have maxima at Γ (one valley), at a point near k = (0.5, 0.35, 0) (2 valleys, 0.04 eV lower) and at a point near k = (0.17, 0, −0.18) (2 valleys, 0.12 eV lower). Here k is in the reciprocal axes of the conventional cell. Valleys with a barrier of under 15 meV between them count as one.", "The undoped crystal's own electrons and holes change the coefficient by 10 μV/K or more up to 10¹⁸ per cm³ at 900 K, and the second set's often at heavier doping and lower temperature too. Those values hang on the gap, and on giving electrons and holes the same relaxation time.", "The undoped values hang on the gap, and the coefficient above all on the assumption that electrons and holes have the same relaxation time. At 900 K they hold only for a perfect crystal, since a real one's defects can outnumber so few carriers. At 300 and 600 K the gap is too wide for the sums to give them.", "The highest power factor is sought among the dopings of 10¹⁷ to 10²¹ per cm³ that give the coefficient the carriers' own sign, and leave the Fermi level within 0.5 eV of the gap. At 600 and 900 K it is still rising at one of those limits.", "The remaining notes are on the crystal's structure and ground state.", "Another structure of this formula, a measured one (COD 2106236) in space group P2_1/c too but with its atoms arranged differently, lies 8 meV per atom below the crystal.", "At its size, the gap in r²SCAN is typically 20 to 40% too narrow, by our tests, and can be under half the real one."]}, "run_times": {"this_property": ["r²SCAN+SOC single point with band energies, 5 runs (14 atoms, 72 k-points): from 17 s (bands at 9 k-points) to 34 s (bands at 66 k-points) on 16 vCPUs (AMD EPYC), summing to 2.3 min.", "Gaussian-process model of a hybrid's correction to the bands, 3 runs: 2 s each on 4 vCPUs (AMD EPYC), summing to 6 s.", "HSE06+SOC single point with band energies, 4 runs (14 atoms, 20 k-points, light settings): from 58 s (bands at 6 k-points) to 93 s (bands at 9 k-points) on 32 vCPUs (AMD EPYC), summing to 4.5 min.", "BoltzTraP2, band interpolation and Boltzmann transport (14 atoms, 10 bands, 207 irreducible k-points): 6 s on 4 vCPUs (AMD EPYC).", "BoltzTraP2, band interpolation and search for valleys (14 atoms, 10 bands, 207 irreducible k-points): 3 s on 4 vCPUs (Intel Xeon).", "Together these used 3.1 vCPU-hours."]}}